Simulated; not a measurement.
{"formula": "Ag2Mg2F7", "space_group": "Fd-3m", "property": "Bader charges", "method": {"name": "r²SCAN, with Bader's analysis of the density", "program": "our DFT code", "known_error": "In our tests on over 100 crystals, our DFT code's and VASP's mean charges of an element differed by 0.01 e in the median, and by about 0.3 e at most, in perchlorates, where our DFT code's match a calculation with all the electrons."}, "notes": ["Sites are numbered by element in the order of the structure's list, and are given only where an element's atoms differ by 0.05 e or more.", "A Bader charge is not an oxidation state: in a salt it's usually smaller, and in an alloy it also counts how the atoms share the space.", "Our own script averages the atoms' charges, and gives any maximum of the density on a bond between two like atoms of a non-metal or metalloid to those atoms.", "Electrons between the atoms, as in an electride, count as an atom's unless the density has a maximum there.", "The remaining notes are on the crystal's structure and ground state.", "Without a U, r²SCAN can turn an insulating oxide or halide with moments into a metal.", "r²SCAN can give a metal moments that are too large, or that the real one lacks, and can choose the wrong order."], "caution": "The crystal's structure or ground state is in some doubt; see the notes after the results.", "structure": {"origin_choice": 2, "cell": {"a": 10.264}, "sites": [["Ag", "16c", 0, 0, 0], ["Mg", "16d", 0.5, 0.5, 0.5], ["F", "8a", 0.125, 0.125, 0.125], ["F", "48f", 0.4243, 0.125, 0.125]], "relaxed_in": "r²SCAN", "starting_structure": "a calculated one from the Alexandria database"}, "values": {"mean_charges_e": {"Ag": 1.09, "Mg": 1.79, "F": -0.82}, "charges_of_unlike_sites_e": {"F1": -0.64, "F2": -0.85}, "mean_basin_volumes_Å3": {"Ag": 16.4, "Mg": 4.4, "F": 13.4}}, "ground_state": {"method": "r²SCAN", "program": "our DFT code", "energy_above_hull_meV_per_atom": 15, "magnetic_order": "ferromagnetic"}, "notes_on_the_results": {"notes": ["The remaining notes are on the crystal's structure and ground state.", "The Ag ions lie on a symmetry axis and, by a rough count from the net moment, may have their d level partly filled, and no run started from a Jahn–Teller distortion that alternates from ion to ion. So r²SCAN could have missed a gap that needs such a distortion, or an order of the orbitals or charges.", "The ground state's Fermi level lies about 0.1 eV below a gap of about 3.1 eV, with 2 holes between them for every 22 atoms."]}, "run_times": {"this_property": ["Our DFT code, r²SCAN single point with Bader charges (22 atoms, 8×8×8 k-mesh, spin-polarised): 36 s on 16 vCPUs (Intel Xeon)."]}}